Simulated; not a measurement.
{"material": "amorphous SiO₂/largely crystalline HfO₂ with an oxide layer of 50% Dy and 50% V", "family": "dipole layers between amorphous silica and largely crystalline hafnia", "design": {"dopant": "Dy", "codopant": "V", "share": 50}, "added_cations_1e14_per_cm2": {"Dy": 3.63, "V": 3.63}, "method": "Learned potentials made this structure. NEP89 quenched the two films, and PET-MAD relaxed them, and then, with every mass set to 25 u, melted the middle of the stack at 5000 K, held it at 3200 K for 4.5 ps, cooled it to 1400 K in 9 ps and then to 100 K, and relaxed it. r²SCAN in our DFT code at 500 eV (PAW, Γ point, dipole correction) then relaxed it for up to 12 steps, towards 0.12 eV/Å. Atoms tagged 0 stayed where the potentials put them, and those tagged 2 moved as one body. The undoped stacks' and crystalline oxides' values were calculated beforehand in our DFT code, with the same PAW files. A threshold shift is the vacuum step of a blank, which is the same stack with a layer of HfO₂, less this stack's. The learned potential is poor for open 4f shells, so it melted Y in place of Dy, and only the DFT relaxation tells the two apart. There Dy is trivalent, with its 4f electrons held in the core, so their levels are left out of the gap.", "check_against_measurements": "This method missed its check: for six elements, differences between mean shifts were 0.32 V off, where 0.25 was allowed and predicting no change gives 0.44. That supports a large change's direction, and not its size. The other quantities are unchecked. Measured with Dy alone, in other stacks: about −0.25 V from a 1 nm cap, of which an unknown share reached the interface (Van Elshocht et al., Journal of Vacuum Science and Technology B 27, 209, 2009). No measured shift was compared for V.", "limits": "There is no silicon channel, gate metal or fixed charge, and the layer was put at the interface by hand. The potentials have no explicit long-range electrostatics. PET-MAD's energies favour large dipoles more than r²SCAN's do, so it probably exaggerates differences between layers. The slab's free faces can set its gap. The melt's height is fixed by an assumed volume for each oxide, which the added thickness mostly repeats.", "note": "This is one small glass. Its step scatters from glass to glass by 0.6 to 1.2 V, depending on the layer, so only the mean of many is a prediction. A state's shares are as our DFT code divides it among the atoms, and another division would give other shares.", "caution": "Some of these results are doubtful; see the notes after them.", "zero_of_the_shifts": "The blank only adds HfO₂ to HfO₂, which should shift nothing, yet its vacuum step lies 0.26 ± 0.05 V from that of the stack with no layer, for an unknown cause. So the zero of these shifts is unsure by about that much, and those from the blank were mostly more negative than the measured ones.", "threshold_shift_of_all_cells_V": {"mean": -0.297, "standard_error": 0.083, "cells": 126, "mean_from_the_stack_with_no_layer": -0.037}, "r2SCAN": {"vacuum_step_hafnia_less_silica_eV": -0.185, "slab_gap_eV": 1.899, "highest_filled_state_shares": {"O": 0.95, "Si": 0.0, "Hf": 0.04, "V": 0.0, "Dy": 0.01}, "lowest_empty_state_shares": {"O": 0.25, "Si": 0.0, "Hf": 0.02, "V": 0.73, "Dy": 0.0}, "threshold_shift_V": -1.669, "largest_force_left_eV_per_angstrom": 0.103, "dopants": {"Dy": {"effective_coordination_number": 5.01, "oxygen_bond_angstrom": 2.248, "share_of_its_oxygens_on_Si": 0.19, "share_of_its_oxygens_on_Hf": 0.71}, "V": {"effective_coordination_number": 3.93, "oxygen_bond_angstrom": 1.729, "share_of_its_oxygens_on_Si": 0.06, "share_of_its_oxygens_on_Hf": 0.75}}, "Si_O_Si_bridges": 44, "oxygens_on_one_Si": 8, "O_O_bonds": 0}, "structure_from_the_learned_potentials": {"cell_angstrom": [10.5, 10.5, 30.0], "elements": "O O O O O O O O O O Si O O Si O Si O Si Si Si O O Si O Si Si O O O O O O O O O Si Si Si Si O O O O Si Si Si Si O O O O O O Si O Si Si Si O Si Si O O O Si O O O O O O O Hf O O Hf O O O Hf Hf O Hf O Hf Hf Hf Hf O Hf O O Hf O O O Hf Hf Hf O O O O O O O O O O O O Hf Hf O Hf Hf O O O Hf O O Hf O O O O O Hf O O O O O O Hf O O Hf O O O O Hf V O O O Dy O Dy O O O V O O Dy O V O Dy O O O V O O", "tags": "000000101001100110010111001110000001011111110011010100101011101010111111111211222211112211212122112222211112221211221211111121212122122122112222111111111111111111111111", "positions_angstrom": [[5.554, 1.892, 6.403], [6.562, 4.452, 5.895], [10.26, 9.547, 7.841], [0.335, 1.472, 8.959], [4.855, 10.169, 7.768], [3.696, 0.195, 5.427], [10.398, 7.002, 10.521], [0.95, 10.071, 5.514], [1.172, 9.129, 12.991], [6.982, 8.707, 7.869], [5.445, 3.518, 6.698], [4.075, 8.163, 14.277], [4.352, 0.546, 11.779], [2.313, 3.588, 6.331], [0.058, 5.784, 8.106], [3.35, 7.61, 9.691], [9.982, 7.15, 13.238], [0.138, 5.9, 6.492], [1.889, 1.726, 8.563], [5.594, 7.908, 13.787], [4.656, 7.613, 8.673], [2.006, 7.247, 8.877], [0.412, 8.197, 14.061], [8.082, 3.892, 9.835], [2.177, 0.62, 5.887], [10.296, 10.442, 9.169], [7.203, 4.391, 12.259], [1.506, 1.126, 12.254], [9.016, 2.352, 11.65], [8.821, 9.131, 5.81], [3.919, 3.954, 6.24], [5.776, 3.847, 8.287], [0.394, 7.495, 6.142], [2.238, 0.575, 7.496], [6.264, 9.827, 5.627], [5.81, 0.236, 12.509], [7.304, 8.705, 6.255], [3.956, 0.008, 10.265], [0.845, 6.242, 9.427], [1.307, 8.337, 17.522], [8.808, 0.269, 9.801], [6.164, 5.627, 10.237], [3.134, 9.128, 10.246], [2.716, 5.194, 11.355], [7.601, 5.665, 6.338], [6.919, 4.729, 9.091], [8.596, 0.819, 11.324], [6.58, 7.892, 15.055], [7.612, 5.646, 7.96], [3.512, 6.567, 10.908], [9.173, 5.46, 5.891], [9.541, 10.457, 12.32], [2.057, 3.175, 7.879], [10.387, 9.056, 6.298], [0.652, 9.84, 10.409], [5.102, 0.3, 6.284], [6.687, 5.878, 11.764], [5.566, 8.991, 8.633], [1.57, 5.012, 10.191], [0.65, 10.312, 11.993], [8.505, 3.838, 11.414], [7.103, 7.134, 5.8], [5.697, 6.58, 12.825], [1.957, 2.213, 5.465], [9.561, 6.492, 11.816], [1.336, 4.87, 5.981], [5.489, 9.863, 10.003], [7.993, 6.85, 11.618], [3.615, 3.886, 11.464], [1.437, 7.282, 14.976], [3.072, 1.28, 9.696], [6.008, 9.21, 12.884], [10.345, 3.387, 17.275], [10.131, 2.721, 19.184], [8.334, 6.765, 20.868], [1.362, 7.169, 23.041], [8.482, 3.278, 16.782], [0.423, 4.803, 15.753], [8.362, 5.803, 24.516], [10.112, 4.504, 24.145], [4.865, 1.92, 23.044], [4.865, 5.8, 24.513], [6.433, 5.61, 20.487], [5.622, 4.97, 17.462], [3.124, 8.291, 15.987], [6.683, 8.959, 16.763], [6.61, 9.752, 24.143], [6.615, 4.507, 24.143], [4.721, 8.188, 17.194], [6.525, 0.547, 20.328], [6.611, 8.28, 22.751], [4.915, 9.737, 20.693], [1.362, 1.918, 23.045], [1.63, 7.06, 20.738], [1.361, 8.609, 24.566], [8.36, 0.551, 24.52], [4.836, 8.305, 19.322], [10.123, 0.945, 20.206], [10.11, 9.754, 24.144], [3.113, 3.029, 22.759], [10.113, 3.03, 22.757], [8.359, 8.609, 24.563], [4.866, 3.36, 24.57], [2.87, 3.237, 14.672], [10.035, 7.586, 19.169], [3.214, 1.191, 18.568], [4.775, 6.962, 20.938], [4.859, 0.55, 24.515], [10.112, 8.28, 22.753], [3.112, 8.281, 22.753], [8.303, 8.017, 17.486], [8.362, 7.168, 23.038], [3.149, 5.368, 20.543], [8.324, 1.544, 20.938], [4.861, 7.168, 23.039], [3.114, 4.504, 24.146], [4.874, 4.43, 20.198], [1.363, 5.799, 24.514], [3.052, 3.907, 17.514], [2.061, 5.063, 14.733], [7.471, 0.237, 15.925], [1.44, 1.499, 20.918], [0.494, 10.249, 16.685], [10.353, 5.188, 18.231], [8.363, 3.361, 24.57], [1.588, 4.316, 20.513], [10.11, 5.751, 22.558], [0.663, 9.506, 20.567], [8.362, 1.917, 23.045], [4.877, 1.697, 20.939], [1.362, 3.358, 24.573], [3.105, 0.502, 22.559], [4.931, 0.042, 16.038], [3.112, 5.753, 22.559], [10.108, 0.502, 22.56], [3.261, 0.586, 20.393], [4.862, 8.608, 24.567], [6.61, 0.502, 22.559], [6.936, 3.422, 17.96], [6.269, 9.668, 18.623], [1.359, 0.549, 24.518], [6.614, 5.752, 22.556], [6.615, 3.031, 22.756], [3.111, 9.755, 24.144], [8.342, 7.947, 19.478], [5.649, 2.532, 16.296], [5.591, 1.296, 13.748], [6.612, 7.147, 19.164], [10.224, 6.874, 16.934], [2.378, 10.151, 15.937], [3.199, 2.284, 12.732], [0.87, 1.76, 16.524], [9.691, 4.866, 11.829], [3.416, 6.04, 15.948], [6.069, 1.108, 15.496], [7.034, 0.77, 11.66], [1.995, 5.414, 12.803], [3.187, 1.756, 16.598], [7.725, 4.413, 19.538], [1.28, 8.346, 19.618], [2.884, 9.092, 19.425], [10.03, 4.726, 20.326], [10.151, 0.048, 18.396], [10.141, 9.015, 15.261], [6.606, 1.762, 18.79], [3.962, 5.283, 17.447], [3.465, 6.381, 18.716], [8.281, 9.41, 20.244]]}, "structure_after_r2SCAN": {"cell_angstrom": [10.5, 10.5, 30.0], "elements": "O O O O O O O O O O Si O O Si O Si O Si Si Si O O Si O Si Si O O O O O O O O O Si Si Si Si O O O O Si Si Si Si O O O O O O Si O Si Si Si O Si Si O O O Si O O O O O O O Hf O O Hf O O O Hf Hf O Hf O Hf Hf Hf Hf O Hf O O Hf O O O Hf Hf Hf O O O O O O O O O O O O Hf Hf O Hf Hf O O O Hf O O Hf O O O O O Hf O O O O O O Hf O O Hf O O O O Hf V O O O Dy O Dy O O O V O O Dy O V O Dy O O O V O O", "tags": "000000101001100110010111001110000001011111110011010100101011101010111111111211222211112211212122112222211112221211221211111121212122122122112222111111111111111111111111", "positions_angstrom": [[5.554, 1.892, 6.403], [6.562, 4.452, 5.895], [10.26, 9.547, 7.841], [0.335, 1.472, 8.959], [4.855, 10.169, 7.768], [3.696, 0.195, 5.427], [10.372, 6.935, 10.53], [0.95, 10.071, 5.514], [1.146, 8.954, 12.945], [6.982, 8.707, 7.869], [5.445, 3.518, 6.698], [4.008, 7.948, 14.279], [4.371, 0.528, 11.784], [2.313, 3.588, 6.331], [0.058, 5.784, 8.106], [3.353, 7.592, 9.707], [9.97, 6.981, 13.236], [0.138, 5.9, 6.492], [1.889, 1.726, 8.563], [5.514, 7.745, 13.756], [4.656, 7.613, 8.673], [1.998, 7.251, 8.898], [0.412, 8.02, 14.041], [8.065, 3.844, 9.808], [2.177, 0.62, 5.887], [10.296, 10.442, 9.169], [7.177, 4.28, 12.229], [1.518, 0.982, 12.268], [8.981, 2.256, 11.64], [8.821, 9.131, 5.81], [3.919, 3.954, 6.24], [5.776, 3.847, 8.287], [0.394, 7.495, 6.142], [2.238, 0.575, 7.496], [6.264, 9.827, 5.627], [5.795, 0.088, 12.523], [7.304, 8.705, 6.255], [3.953, -0.009, 10.278], [0.848, 6.224, 9.43], [1.319, 8.035, 17.494], [8.805, 0.226, 9.798], [6.151, 5.595, 10.232], [3.148, 9.102, 10.292], [2.735, 5.121, 11.313], [7.601, 5.665, 6.338], [6.919, 4.729, 9.091], [8.591, 0.715, 11.34], [6.551, 7.717, 14.975], [7.612, 5.646, 7.96], [3.494, 6.533, 10.915], [9.173, 5.46, 5.891], [9.549, 10.355, 12.317], [2.057, 3.175, 7.879], [10.387, 9.056, 6.298], [0.65, 9.79, 10.382], [5.102, 0.3, 6.284], [6.662, 5.774, 11.768], [5.566, 8.991, 8.633], [1.577, 4.978, 10.154], [0.652, 10.18, 11.987], [8.48, 3.741, 11.385], [7.103, 7.134, 5.8], [5.629, 6.409, 12.812], [1.957, 2.213, 5.465], [9.536, 6.381, 11.805], [1.336, 4.87, 5.981], [5.486, 9.866, 9.994], [7.967, 6.747, 11.643], [3.656, 3.824, 11.349], [1.417, 7.076, 14.942], [3.059, 1.258, 9.707], [5.873, 9.033, 12.806], [10.302, 3.107, 17.265], [10.13, 2.391, 19.158], [8.376, 6.37, 20.828], [1.379, 6.768, 23.012], [8.442, 2.953, 16.77], [0.39, 4.562, 15.748], [8.379, 5.402, 24.487], [10.129, 4.103, 24.116], [4.882, 1.518, 23.015], [4.882, 5.399, 24.484], [6.44, 5.241, 20.466], [5.62, 4.691, 17.411], [3.107, 8.033, 16.022], [6.688, 8.644, 16.759], [6.627, 9.351, 24.114], [6.632, 4.106, 24.114], [4.734, 7.856, 17.179], [6.533, 0.19, 20.294], [6.628, 7.879, 22.722], [4.922, 9.372, 20.68], [1.378, 1.517, 23.016], [1.631, 6.698, 20.704], [1.378, 8.208, 24.537], [8.377, 0.15, 24.491], [4.846, 7.949, 19.32], [10.137, 0.61, 20.178], [10.127, 9.353, 24.115], [3.13, 2.628, 22.73], [10.129, 2.629, 22.728], [8.376, 8.208, 24.534], [4.883, 2.959, 24.541], [2.834, 3.051, 14.629], [10.057, 7.288, 19.113], [3.18, 0.852, 18.529], [4.786, 6.581, 20.908], [4.876, 0.149, 24.486], [10.129, 7.878, 22.724], [3.129, 7.88, 22.724], [8.286, 7.637, 17.444], [8.379, 6.767, 23.009], [3.15, 4.997, 20.505], [8.332, 1.163, 20.908], [4.878, 6.767, 23.01], [3.13, 4.103, 24.117], [4.879, 4.082, 20.098], [1.38, 5.398, 24.485], [3.061, 3.622, 17.487], [2.012, 4.858, 14.712], [7.462, -0.063, 15.977], [1.449, 1.132, 20.891], [0.483, 10.004, 16.674], [10.315, 4.885, 18.23], [8.38, 2.96, 24.541], [1.589, 3.957, 20.474], [10.126, 5.35, 22.529], [0.668, 9.154, 20.511], [8.379, 1.516, 23.016], [4.886, 1.331, 20.895], [1.378, 2.956, 24.544], [3.122, 0.101, 22.53], [4.906, -0.257, 16.039], [3.129, 5.352, 22.53], [10.125, 0.1, 22.531], [3.266, 0.23, 20.356], [4.879, 8.207, 24.538], [6.626, 0.101, 22.53], [6.895, 3.092, 17.951], [6.276, 9.321, 18.611], [1.376, 0.148, 24.489], [6.631, 5.351, 22.527], [6.632, 2.63, 22.727], [3.128, 9.354, 24.115], [8.35, 7.563, 19.454], [5.579, 2.235, 16.344], [5.642, 1.071, 13.817], [6.626, 6.794, 19.153], [10.218, 6.572, 16.913], [2.365, 9.89, 15.939], [3.164, 2.247, 12.654], [0.86, 1.5, 16.513], [9.674, 4.758, 11.79], [3.374, 5.784, 15.926], [6.061, 0.819, 15.557], [7.044, 0.604, 11.7], [2.008, 5.22, 12.771], [3.164, 1.482, 16.571], [7.721, 4.049, 19.517], [1.295, 7.988, 19.582], [2.9, 8.745, 19.398], [10.018, 4.355, 20.321], [10.105, -0.272, 18.369], [10.13, 8.834, 15.226], [6.633, 1.408, 18.753], [3.962, 5.004, 17.406], [3.444, 6.065, 18.69], [8.274, 9.01, 20.232]]}, "notes_on_the_results": {"known_limit": "Where our DFT code holds a lanthanide's 4f shell in the core, it uses pslibrary's PAW files with an added f projector. That projector was set by agreement with VASP, so a repeat in VASP isn't wholly independent. "}, "run_times": ["melt and quench of 2 cells with the learned potential PET-MAD, 64 runs (168 atoms): 2,543 to 5,725 s each on 4 vCPUs (AMD EPYC, Intel Xeon).", "r²SCAN relaxation in our DFT code, 128 runs (168 atoms): 115 to 1,198 s each on 16 vCPUs (AMD EPYC, Intel Xeon).", "HSE06 single point in our DFT code, 4 runs (168 atoms): 693 to 1,513 s each on 16 vCPUs (AMD EPYC, Intel Xeon)."]}